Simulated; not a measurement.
{"formula": "La2Be2GeO7", "space_group": "P-42_1m", "property": "lattice thermal conductivity", "of": {"temperature_K": 300}, "method": {"name": "the phonons' Boltzmann equation with three-phonon, four-phonon and isotope scattering, and wave-like tunnelling between branches, on forces from r²SCAN", "program": "The DFT code, phono3py 4.13 and FourPhonon 1.3, with our own scripts for the force constants", "known_error": "In our test of r²SCAN near 300 K on 44 crystals that are bonded in three dimensions, it lay typically 13% above single crystals' measured values and 50% above polycrystals', and one in ten was off by a factor of 2."}, "notes": ["The conductivity is a mean over directions, for the perfect lattice as it is at 0 K, whether or not that survives to this temperature.", "The force constants were fitted to the forces in 58 randomly displaced supercells, with Born charges found by perturbation theory with r²SCAN.", "The strongest bonds set the cubic forces' share, which says little of a loosely held atom.", "The carriers' medians are weighted by the heat that each mode carries, and that of the free path needn't be the product of the other two. These medians follow whichever modes still carry the heat, so more scattering can raise them.", "Branches are counted from the lowest at each wavevector.", "The phonons' mesh has 225 wavevectors, and a listed mode's share of the heat is that of all its equivalent wavevectors together. The modes nearest Γ also stand for the longer waves that the mesh misses, so their shares, and those of the lowest frequencies, depend on the mesh.", "Tunnelling between branches is in the conductivity, and is left out of the shares of the heat and of the medians.", "Wavevectors q are in the reciprocal axes of the conventional cell.", "The remaining notes are on the crystal's structure and ground state.", "The gap in r²SCAN is typically 20 to 30% too narrow, by our tests."], "structure": {"cell": {"a": 7.682, "c": 4.959}, "sites": [["La", "4e", 0.1608, 0.6608, 0.498], ["Be", "4e", 0.3672, 0.8672, 0.0372], ["Ge", "2a", 0, 0, 0], ["O", "2c", 0, 0.5, 0.8357], ["O", "4e", 0.3577, 0.8577, 0.7191], ["O", "8f", 0.077, 0.1735, 0.803]], "relaxed_in": "r²SCAN", "starting_structure": "a measured one from the Crystallography Open Database"}, "values": {"conductivity_W_per_m_K": 6.9, "conductivity_by_axis_W_per_m_K": {"a": 6.7, "b": 6.7, "c": 7.1}, "isotopically_pure_conductivity_W_per_m_K": 6.9, "conductivity_in_100_nm_grains_W_per_m_K": 3.8, "conductivity_by_axis_within_one_100_nm_grain_W_per_m_K": {"a": 4.0, "b": 4.0, "c": 3.4}, "frequency_below_which_heat_is_carried_in_100_nm_grains_cm-1": {"50%": 72, "90%": 225}, "percent_of_heat_by_the_lowest_three_branches_in_100_nm_grains": 68, "lattice_thermal_diffusivity_mm2_per_s": 2.8, "isochoric_heat_capacity_MJ_per_m3_K": 2.41, "heat_carriers": {"median_free_path_nm": 86, "median_speed_km_per_s": 3.4, "median_lifetime_ps": 21, "percent_of_heat_capacity_that_carries_half_the_heat": 0.4}, "frequency_below_which_heat_is_carried_cm-1": {"50%": 54, "90%": 136}, "percent_of_heat_by_frequency_cm-1": {"0 to 50": 43, "50 to 75": 28, "75 to 100": 12, "100 to 125": 4, "125 to 150": 5, "150 to 175": 1, "175 to 200": 1, "200 to 225": 1, "225 to 250": 1, "over 250": 5}, "percent_of_heat_by_branch": {"1": 25, "2": 30, "3": 26, "4": 1, "5": 0, "6": 0, "7 to 72": 16}, "modes_that_carry_the_most_heat": [{"branch": 3, "at": "q = (0, 0, 1/9)", "equivalent_wavevectors": 2, "frequency_cm-1": 49, "speed_km_per_s": 6.4, "lifetime_ps": 80, "percent_of_heat": 9.9}, {"branch": 1, "at": "q = (1/5, 0, 1/9)", "equivalent_wavevectors": 8, "frequency_cm-1": 41, "speed_km_per_s": 3.4, "lifetime_ps": 62, "percent_of_heat": 8.8}, {"branch": 2, "at": "q = (1/5, 0, 0)", "equivalent_wavevectors": 4, "frequency_cm-1": 34, "speed_km_per_s": 3.8, "lifetime_ps": 67, "percent_of_heat": 7.3}, {"branch": 3, "at": "q = (1/5, 0, 0)", "equivalent_wavevectors": 4, "frequency_cm-1": 59, "speed_km_per_s": 6.3, "lifetime_ps": 24, "percent_of_heat": 7.1}, {"branch": 2, "at": "q = (1/5, 0, 1/9)", "equivalent_wavevectors": 8, "frequency_cm-1": 43, "speed_km_per_s": 3.5, "lifetime_ps": 35, "percent_of_heat": 5.4}, {"branch": 2, "at": "q = (1/5, 1/5, 1/9)", "equivalent_wavevectors": 8, "frequency_cm-1": 51, "speed_km_per_s": 3.3, "lifetime_ps": 31, "percent_of_heat": 3.6}, {"branch": 3, "at": "q = (1/5, 0, 1/9)", "equivalent_wavevectors": 8, "frequency_cm-1": 73, "speed_km_per_s": 5.4, "lifetime_ps": 10, "percent_of_heat": 3.6}, {"branch": 1, "at": "q = (1/5, 0, 0)", "equivalent_wavevectors": 4, "frequency_cm-1": 31, "speed_km_per_s": 3.5, "lifetime_ps": 36, "percent_of_heat": 3.3}], "heat_capacity_weighted_anharmonic_linewidth_percent_of_frequency": 2.0, "cubic_forces_at_classical_thermal_displacements_percent_of_harmonic": 16, "four_phonon_percent_of_heat_carrying_phonons_scattering": 4, "tunnelling_percent_of_conductivity": 6}, "ground_state": {"method": "r²SCAN", "program": "dft", "energy_above_hull_meV_per_atom": 0, "magnetic_order": "none"}, "notes_on_the_results": {"notes": ["The conductivity would be 4% higher without four-phonon scattering, and unchanged in the relaxation-time approximation.", "Our own correction for the longest sound waves, which phono3py's mesh samples poorly, gives 21% of the conductivity.", "The grains' walls are taken to scatter every phonon. The conductivity in grains includes 0.40 W/(m K) of tunnelling, which was calculated again with the walls' scattering added to the modes' widths. The values by axis within one grain include tunnelling.", "Tunnelling isn't calculated again for the mean values without four-phonon scattering and with one isotope of each element, but is held at 0.40 W/(m K).", "By the fitted force constants, the lowest optical mode at Γ is 93 cm⁻¹, moving the atoms mostly perpendicular to c, with 95% of its kinetic energy on La; and the lowest mode of the waves that double the cell, at X, is 71 cm⁻¹, moving the atoms mostly along c, with 70% of its kinetic energy on La, 17% on O and 11% on Ge. A mode can be low because its atoms are heavy, so these shares needn't show which atom is held most loosely.", "A separate calculation of its harmonic spectrum, by frozen waves, found no imaginary mode at its own wavevectors."]}, "run_times": {"this_property": ["Drawing of randomly displaced supercells: 2 s on 4 vCPUs (Intel Xeon).", "r²SCAN single point, 52 runs: from 10 s (96 atoms, 4 k-points) to 42 s (120 atoms, 2×2×2 k-mesh) on 16 vCPUs, summing to 14 min.", "r²SCAN single point, 10 runs: from 21 s to 27 s (both of those: 72 atoms, 4 k-points) on 4 vCPUs (AMD EPYC), summing to 4.0 min.", "r²SCAN DFPT permittivity and Born charges with their ground state (24 atoms, 45 k-points, further k-points of its own for the field's response): 13 s on 16 vCPUs (AMD EPYC).", "phono3py and FourPhonon, phonon Boltzmann transport with three-phonon scattering and randomly sampled four-phonon processes, after a fit of force constants to given forces (24 atoms, 225 three-phonon q-points): 3.4 min on 16 vCPUs (AMD EPYC).", "Together these used 4.9 vCPU-hours."]}}